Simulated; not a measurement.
{"formula": "CsCl2", "space_group": "I4/mmm", "property": "Bader charges", "method": {"name": "r²SCAN+rVV10, with Bader's analysis of the density", "program": "our DFT code", "known_error": "In our tests on over 100 crystals, our DFT code's and VASP's mean charges of an element differed by 0.01 e in the median, and by about 0.3 e at most, in perchlorates, where our DFT code's match a calculation with all the electrons."}, "notes": ["Sites are numbered by element in the order of the structure's list, and are given only where an element's atoms differ by 0.05 e or more.", "A Bader charge is not an oxidation state: in a salt it's usually smaller, and in an alloy it also counts how the atoms share the space.", "Our own script averages the atoms' charges, and gives any maximum of the density on a bond between two like atoms of a non-metal or metalloid to those atoms.", "The remaining notes are on the crystal's structure and ground state.", "The gap of a halide in r²SCAN+rVV10 is typically 25 to 35% too narrow, by our tests."], "values": {"mean_charges_e": {"Cs": 0.87, "Cl": -0.43}, "charges_of_unlike_sites_e": {"Cl1": -0.68, "Cl2": -0.19}, "mean_basin_volumes_Å3": {"Cs": 38.1, "Cl": 32.9}}, "structure": {"cell": {"a": 4.676, "c": 20.34}, "sites": [["Cs", "4e", 0, 0, 0.1449], ["Cl", "4e", 0, 0, 0.3125], ["Cl", "4e", 0, 0, 0.4461]], "relaxed_in": "r²SCAN+rVV10", "starting_structure": "a calculated one from the Open Quantum Materials Database"}, "ground_state": {"method": "r²SCAN+rVV10", "program": "our DFT code", "energy_above_hull_meV_per_atom": 28, "magnetic_order": "none"}, "notes_on_the_results": {"notes": ["The basins leave out 7% of the cell, where the density is under 0.001 electrons per bohr³.", "The remaining notes are on the crystal's structure and ground state.", "The crystal's relaxation began in space group C2/m with 6 atoms in the primitive cell, and ended within 0.03 Å of the higher symmetry of space group I4/mmm."]}, "run_times": {"this_property": ["Our DFT code, r²SCAN+rVV10 single point with Bader charges (6 atoms, 160 k-points): 34 s on 4 vCPUs (Intel Xeon)."]}}